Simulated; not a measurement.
{"material": "P6₃/mmc Tb(0001) on Fm-3m LaTe(100)", "family": "joints between two conductors", "design": {"substrate": "LaTe", "film": "Tb", "fit": 1}, "method": "One abrupt interface between two stoichiometric slabs in vacuum, at 0 K, with the film strained to the substrate. Indices are on the axes of each space group's standard setting. Each crystal was relaxed beforehand in r²SCAN+rVV10 in VASP. The learned potential PET-MAD ranked its faces and endings, and with D3 chose the arrangement, and but for magnetic metals and some other magnets set the film's thinning and inner displacements and each slab's far face, which DFT holds as they are. r²SCAN+rVV10 in our DFT code (PAW, 480 eV, dipole correction) relaxed up to 6 Å on each side of the interface, and the same atoms of each slab alone, for up to three pairs of endings. The values are those of the pair with the highest work of separation less the cost of its two cuts, which is the potential's less what the bare slabs gain in DFT.", "check_against_measurements": {"summary": "The works were compared with published values for 30 pairs. The 6 pairs of solid elements, whose values rest on estimated surface energies, were 0.27 J/m² off (root mean square), but the 24 of a metal on a carbide, nitride or boride, mostly measured as liquid drops and then raised by 28% (the median by which the solid metals' calculated surface energies exceed their liquids' measured surface tensions), were 1.3 J/m² too high on average, and their differences hardly beat predicting none (1.15 against 1.26 J/m²). The work functions of 41 faces, nearly all of elements, were 0.31 eV off, and 0.11 eV too low on average. Works between other compounds, and the distance, are unchecked. About a fifth of the library was added after this comparison: most of its magnets, ordered alloys and semimetals, every crystal of over 24 atoms, and those with Pr, Nd or a noble gas.", "properties": {"work of separation": {"bar": "missed, with an error in a change of 1.18 J/m², against a bar of 0.45 and 1.44 for predicting no change", "least_change_taken_as_resolved": "1.45 J/m²"}, "contact potential": {"bar": "missed, with an error in a change of 0.41 eV, against a bar of 0.30 and 0.82 for predicting no change", "least_change_taken_as_resolved": "0.45 eV"}}}, "known_limit": "Where our DFT code holds a lanthanide's 4f shell in the core, it uses pslibrary's PAW files with an added f projector. That projector was set by agreement with VASP, so a repeat in VASP isn't wholly independent.", "warnings": ["The 4f electrons of Tb are held in the core, as for a trivalent atom, by pslibrary's PAW files with an added f projector that was set by agreement with VASP.", "Nothing tests how far the two crystals would react in time, or whether this interface could be grown. Other faces, endings or oxygen contents can give very different values."], "substrate": {"formula": "LaTe", "space_group": "Fm-3m", "lattice_lengths_A": [6.466, 6.466, 6.466], "face": "(100)", "cells_in_the_ending": 1, "outer_planes_before_relaxing": "LaTe, LaTe at 3.2 Å", "on_the_relaxed_bare_face": "each element's outermost atom lies at a depth of 0.0 Å for Te and 0.4 Å for La", "bare_work_function_eV": 2.76}, "film": {"formula": "Tb", "space_group": "P6_3/mmc", "lattice_lengths_A": [3.636, 3.636, 5.632], "face": "(0001)", "cells_in_the_ending": 1, "outer_planes_before_relaxing": "Tb, Tb at 2.8 Å", "note": "The lattice lengths are the unstrained crystal's, and the bare levels the strained film's.", "bare_work_function_eV": 3.33}, "fit": "9 cells of Tb(0001) on 5 of LaTe(100), with [1-100] along [001], in 104.5 Å² and 85 atoms; the film is strained by +2.7% and −1.2% in the plane and −0.5% along its normal", "values": {"work_of_separation_J_per_m2": 1.45, "shortest_distance_across_A": 3.24, "contact_potential_eV": 0.57}, "standard_errors": {}, "definitions": {"work_of_separation_J_per_m2": "The energy to part the interface into two relaxed slabs, with the film still strained.", "shortest_distance_across_A": "The shortest distance between an atom of the substrate and one of the film.", "contact_potential_eV": "The film's work function less the substrate's, on the bare faces that join."}, "search": ["the learned potential PET-MAD, with D3's dispersion, relaxed 32 placings, and has a work of separation of 1.42 J/m² for this one", "LaTe ends, before relaxing and in one cell of its face, in LaTe, LaTe at 3.2 Å", "Tb ends, before relaxing and in one cell of its face, in Tb, Tb at 2.8 Å", "the potential has no spin, and was given Y in place of Tb"], "other_endings": [], "bonding": "shortest distance across 3.24 Å (Tb–Te, the film's atom first); contacts within 1.17 times their covalent radii and 0.7 Å of both atoms' shortest: Tb–Te 12.4 per nm² at 3.24–3.45 Å, Tb–La 10.5 per nm² at 3.49–3.93 Å", "structure": {"cell_A": [[4.572, 4.572, 0.0], [-13.717, 9.145, 0.0], [0.0, 0.0, 38.4]], "symbols": "La Te La Te La Te La Te La Te La Te La Te La Te La Te La Te La Te La Te La Te La Te La Te La Te La Te La Te La Te La Te Tb Tb Tb Tb Tb Tb Tb Tb Tb Tb Tb Tb Tb Tb Tb Tb Tb Tb Tb Tb Tb Tb Tb Tb Tb Tb Tb Tb Tb Tb Tb Tb Tb Tb Tb Tb Tb Tb Tb Tb Tb Tb Tb Tb Tb", "substrate_atoms": 40, "positions_from_the_learned_potential_A": [[-6.84, 11.42, 7.63], [-9.13, 9.14, 7.22], [-9.14, 9.14, 10.55], [-6.85, 11.43, 10.71], [-6.85, 11.44, 13.96], [-9.13, 9.14, 13.72], [-9.12, 9.22, 16.81], [-6.8, 11.5, 17.27], [-2.27, 6.85, 7.63], [-4.56, 4.56, 7.22], [-4.56, 4.57, 10.55], [-2.28, 6.85, 10.71], [-2.28, 6.86, 13.99], [-4.58, 4.57, 13.76], [-4.45, 4.7, 16.88], [-2.14, 7.01, 17.35], [-6.84, 6.85, 7.63], [-4.56, 9.14, 7.22], [-4.56, 9.14, 10.55], [-6.85, 6.85, 10.71], [-6.82, 6.89, 13.98], [-4.54, 9.17, 13.74], [-4.63, 9.09, 16.85], [-6.96, 6.82, 17.35], [-11.42, 11.42, 7.63], [-13.7, 9.14, 7.22], [-9.14, 13.71, 10.55], [-11.42, 11.43, 10.71], [-11.41, 11.44, 13.95], [0.01, 0.02, 13.72], [-13.66, 9.18, 16.81], [2.33, 2.34, 17.26], [-2.27, 2.28, 7.63], [0.02, 4.56, 7.22], [0.01, 4.57, 10.55], [-2.28, 2.28, 10.71], [-2.27, 2.32, 13.98], [0.03, 4.59, 13.74], [-0.07, 4.52, 16.85], [-2.34, 2.18, 17.35], [0.18, 6.78, 31.18], [-2.33, 1.74, 28.46], [0.19, 6.8, 25.61], [-2.35, 1.74, 22.76], [0.16, 6.8, 19.91], [-6.93, 4.75, 31.18], [-4.87, 4.28, 28.46], [-6.93, 4.77, 25.61], [-4.89, 4.26, 22.78], [-6.92, 4.74, 19.91], [-3.37, 5.76, 31.18], [-1.31, 5.3, 28.46], [-3.37, 5.78, 25.61], [-1.32, 5.3, 22.78], [-3.34, 5.8, 20.04], [-9.47, 7.29, 31.18], [-7.41, 6.82, 28.46], [-9.47, 7.31, 25.61], [-7.41, 6.79, 22.76], [-9.41, 7.18, 19.9], [-5.91, 8.3, 31.18], [-3.85, 7.84, 28.46], [-5.91, 8.32, 25.61], [-3.85, 7.83, 22.77], [-5.99, 8.29, 20.04], [-12.01, 9.83, 31.18], [-9.95, 9.36, 28.46], [-12.01, 9.85, 25.61], [-9.95, 9.33, 22.74], [-11.94, 9.82, 19.95], [-8.45, 10.84, 31.18], [-6.39, 10.38, 28.46], [-8.45, 10.86, 25.61], [-6.42, 10.4, 22.76], [-8.46, 10.91, 19.96], [-0.83, 3.22, 31.18], [1.23, 2.76, 28.46], [-0.83, 3.24, 25.61], [1.25, 2.73, 22.76], [-0.86, 3.16, 20.03], [2.72, 4.24, 31.18], [-8.93, 12.92, 28.46], [2.73, 4.26, 25.61], [-8.96, 12.93, 22.74], [2.61, 4.31, 19.89]], "relaxed_positions_A": [[-6.84, 11.42, 7.63], [-9.13, 9.14, 7.22], [-9.14, 9.14, 10.55], [-6.85, 11.43, 10.71], [-6.87, 11.42, 14.02], [-9.15, 9.12, 13.73], [-9.09, 9.23, 16.86], [-6.79, 11.5, 17.33], [-2.27, 6.85, 7.63], [-4.56, 4.56, 7.22], [-4.56, 4.57, 10.55], [-2.28, 6.85, 10.71], [-2.32, 6.82, 14.06], [-4.62, 4.52, 13.77], [-4.38, 4.76, 16.93], [-2.1, 7.05, 17.41], [-6.84, 6.85, 7.63], [-4.56, 9.14, 7.22], [-4.56, 9.14, 10.55], [-6.85, 6.85, 10.71], [-6.81, 6.9, 14.06], [-4.52, 9.19, 13.75], [-4.71, 8.99, 16.89], [-7.05, 6.75, 17.39], [-11.42, 11.42, 7.63], [-13.7, 9.14, 7.22], [-9.14, 13.71, 10.55], [-11.42, 11.43, 10.71], [-11.43, 11.42, 14.01], [-0.01, -0.01, 13.73], [-13.64, 9.19, 16.85], [2.35, 2.34, 17.32], [-2.27, 2.28, 7.63], [0.02, 4.56, 7.22], [0.01, 4.57, 10.55], [-2.28, 2.28, 10.71], [-2.25, 2.32, 14.06], [0.05, 4.62, 13.75], [-0.16, 4.43, 16.89], [-2.4, 2.1, 17.39], [0.15, 6.73, 31.13], [-2.36, 1.69, 28.4], [0.16, 6.75, 25.56], [-2.34, 1.75, 22.73], [0.15, 6.8, 19.93], [-6.96, 4.7, 31.13], [-4.9, 4.23, 28.4], [-6.96, 4.72, 25.56], [-4.87, 4.27, 22.79], [-6.92, 4.72, 19.93], [-3.4, 5.72, 31.13], [-1.34, 5.25, 28.4], [-3.4, 5.74, 25.56], [-1.29, 5.29, 22.78], [-3.34, 5.8, 20.13], [-9.5, 7.24, 31.13], [-7.44, 6.77, 28.4], [-9.5, 7.26, 25.56], [-7.39, 6.8, 22.73], [-9.38, 7.16, 19.9], [-5.94, 8.26, 31.13], [-3.88, 7.79, 28.4], [-5.94, 8.28, 25.56], [-3.85, 7.85, 22.78], [-6.01, 8.29, 20.06], [-12.04, 9.78, 31.13], [-9.98, 9.31, 28.4], [-12.04, 9.8, 25.56], [-9.92, 9.32, 22.76], [-11.96, 9.79, 20.02], [-8.48, 10.8, 31.13], [-6.42, 10.33, 28.4], [-8.48, 10.82, 25.56], [-6.4, 10.4, 22.73], [-8.49, 10.9, 20.02], [-0.86, 3.18, 31.13], [1.2, 2.71, 28.4], [-0.86, 3.2, 25.56], [1.27, 2.74, 22.73], [-0.85, 3.13, 20.06], [2.69, 4.19, 31.13], [-8.96, 12.87, 28.4], [2.7, 4.21, 25.56], [-8.96, 12.94, 22.76], [2.59, 4.33, 19.9]], "largest_force_eV_per_A": 0.023}, "run_times": ["structure search with the learned potential PET-MAD and D3 (85 atoms): 72 s on 16 vCPUs (AMD EPYC).", "r²SCAN+rVV10 relaxation of a slab in our DFT code, 3 runs (40 to 85 atoms): 38 to 693 s each on 16 vCPUs (AMD EPYC, Intel Xeon).", "r²SCAN+rVV10 single point of a slab in our DFT code, 3 runs (40 to 85 atoms): 24 to 362 s each on 16 vCPUs (AMD EPYC, Intel Xeon)."]}